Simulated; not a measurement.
{"series": "Responses to fields and strains: Wurtzites with 8 Y on cation sites, in a cell of 48 formula units, as a film at -2% strain", "what_changes": "the host", "about": "These values are gathered from the members' own records, and the series may have further members that aren't given here. A pair of members is compared in the methods that have both. The methods disagree on it if two put it in opposite orders, each by more than any stated margin, and it's otherwise too close to tell if one is within that margin. Signs are counted likewise. A percentage is null where the mean size is within the margin. Agreement between methods doesn't show that they're right.", "quantities": [{"quantity": "the wurtzite phase's static permittivity along c", "methods_and_checks": [{"for": ["AlN", "Al0.75Sc0.25N", "Al0.67Sc0.33N"], "about": "DFT, for one domain at 0 K, from structures that the learned potential PET-MAD proposed. Each functional has its own relaxations. Against measurements, the static permittivity of stress-free cells in r²SCAN+rVV10 had errors of −35 to +15% (9 values) in AlN and its alloys."}, {"for": ["GaN"], "about": "DFT, for one domain at 0 K, from structures that the learned potential PET-MAD proposed. Each functional has its own relaxations. Against measurements, the static permittivity of stress-free cells in r²SCAN+rVV10 had errors of +0 to +1% (2 values) in GaN."}], "members": [{"member": "AlN", "r²SCAN+rVV10": 10.79, "r²SCAN": 10.84, "PBEsol": 11.44, "LDA": 11.18}, {"member": "GaN", "r²SCAN+rVV10": 11.92, "r²SCAN": 12.03, "PBEsol": 12.57, "LDA": 12.13}, {"member": "Al0.75Sc0.25N", "r²SCAN+rVV10": 13.13, "r²SCAN": 13.16, "PBEsol": 13.98, "LDA": 13.77}, {"member": "Al0.67Sc0.33N", "r²SCAN+rVV10": 13.98, "r²SCAN": 13.95, "PBEsol": 15.01, "LDA": 14.88}], "agreement": {"margin": 0.05, "all methods": {"on_each_member's_sign": {"agree": 4, "disagree": 0}, "on_each_pair's_order": {"agree": 6, "disagree": 0}}, "r²SCAN against r²SCAN+rVV10": {"on_each_member's_sign": {"agree": 4, "disagree": 0}, "on_each_pair's_order": {"agree": 6, "disagree": 0}, "mean_difference": 0.04, "mean_absolute_difference_as_percent_of_the_mean_size": 0.4, "mean_absolute_difference_in_changes_between_members_as_percent_of_their_mean_size": 4.1}, "PBEsol against r²SCAN+rVV10": {"on_each_member's_sign": {"agree": 4, "disagree": 0}, "on_each_pair's_order": {"agree": 6, "disagree": 0}, "mean_difference": 0.795, "mean_absolute_difference_as_percent_of_the_mean_size": 6.4, "mean_absolute_difference_in_changes_between_members_as_percent_of_their_mean_size": 12.4}, "LDA against r²SCAN+rVV10": {"on_each_member's_sign": {"agree": 4, "disagree": 0}, "on_each_pair's_order": {"agree": 6, "disagree": 0}, "mean_difference": 0.535, "mean_absolute_difference_as_percent_of_the_mean_size": 4.3, "mean_absolute_difference_in_changes_between_members_as_percent_of_their_mean_size": 21.5}}}, {"quantity": "the wurtzite phase's e33, in C/m²", "methods_and_checks": [{"for": ["AlN", "Al0.75Sc0.25N", "Al0.67Sc0.33N"], "about": "DFT, for one domain at 0 K, from structures that the learned potential PET-MAD proposed. Each functional has its own relaxations. Against measurements, the constants e of stress-free cells in r²SCAN+rVV10 had errors of −13 to +24% (14 values) in AlN and its alloys."}, {"for": ["GaN"], "about": "DFT, for one domain at 0 K, from structures that the learned potential PET-MAD proposed. Each functional has its own relaxations. This quantity wasn't checked against measurements in GaN."}], "members": [{"member": "AlN", "r²SCAN+rVV10": 1.37, "r²SCAN": 1.33, "PBEsol": 1.44, "LDA": 1.51}, {"member": "GaN", "r²SCAN+rVV10": 0.9, "r²SCAN": 0.84, "PBEsol": 0.87, "LDA": 0.94}, {"member": "Al0.75Sc0.25N", "r²SCAN+rVV10": 2.0, "r²SCAN": 1.91, "PBEsol": 2.12, "LDA": 2.25}, {"member": "Al0.67Sc0.33N", "r²SCAN+rVV10": 2.32, "r²SCAN": 2.2, "PBEsol": 2.49, "LDA": 2.66}], "agreement": {"margin": 0.015, "all methods": {"on_each_member's_sign": {"agree": 4, "disagree": 0}, "on_each_pair's_order": {"agree": 6, "disagree": 0}}, "r²SCAN against r²SCAN+rVV10": {"on_each_member's_sign": {"agree": 4, "disagree": 0}, "on_each_pair's_order": {"agree": 6, "disagree": 0}, "mean_difference": -0.0775, "mean_absolute_difference_as_percent_of_the_mean_size": 4.7, "mean_absolute_difference_in_changes_between_members_as_percent_of_their_mean_size": 5.5}, "PBEsol against r²SCAN+rVV10": {"on_each_member's_sign": {"agree": 4, "disagree": 0}, "on_each_pair's_order": {"agree": 6, "disagree": 0}, "mean_difference": 0.0825, "mean_absolute_difference_as_percent_of_the_mean_size": 5.9, "mean_absolute_difference_in_changes_between_members_as_percent_of_their_mean_size": 13.3}, "LDA against r²SCAN+rVV10": {"on_each_member's_sign": {"agree": 4, "disagree": 0}, "on_each_pair's_order": {"agree": 6, "disagree": 0}, "mean_difference": 0.193, "mean_absolute_difference_as_percent_of_the_mean_size": 11.7, "mean_absolute_difference_in_changes_between_members_as_percent_of_their_mean_size": 20.7}}}, {"quantity": "the wurtzite phase's d33 with its plane clamped, in pm/V", "methods_and_checks": [{"for": ["AlN", "Al0.75Sc0.25N", "Al0.67Sc0.33N"], "about": "DFT, for one domain at 0 K, from structures that the learned potential PET-MAD proposed. Each functional has its own relaxations. Against measurements, the constants d of stress-free cells in r²SCAN+rVV10 had errors of −22 to +28% (9 values) in AlN and its alloys."}, {"for": ["GaN"], "about": "DFT, for one domain at 0 K, from structures that the learned potential PET-MAD proposed. Each functional has its own relaxations. This quantity wasn't checked against measurements in GaN."}], "members": [{"member": "AlN", "r²SCAN+rVV10": 4.15, "r²SCAN": 4.03, "PBEsol": 4.72, "LDA": 4.73}, {"member": "GaN", "r²SCAN+rVV10": 2.81, "r²SCAN": 2.66, "PBEsol": 2.87, "LDA": 2.91}, {"member": "Al0.75Sc0.25N", "r²SCAN+rVV10": 8.83, "r²SCAN": 8.38, "PBEsol": 10.29, "LDA": 10.63}, {"member": "Al0.67Sc0.33N", "r²SCAN+rVV10": 11.65, "r²SCAN": 10.95, "PBEsol": 14.06, "LDA": 14.7}], "agreement": {"margin": 0.05, "all methods": {"on_each_member's_sign": {"agree": 4, "disagree": 0}, "on_each_pair's_order": {"agree": 6, "disagree": 0}}, "r²SCAN against r²SCAN+rVV10": {"on_each_member's_sign": {"agree": 4, "disagree": 0}, "on_each_pair's_order": {"agree": 6, "disagree": 0}, "mean_difference": -0.355, "mean_absolute_difference_as_percent_of_the_mean_size": 5.2, "mean_absolute_difference_in_changes_between_members_as_percent_of_their_mean_size": 6.5}, "PBEsol against r²SCAN+rVV10": {"on_each_member's_sign": {"agree": 4, "disagree": 0}, "on_each_pair's_order": {"agree": 6, "disagree": 0}, "mean_difference": 1.12, "mean_absolute_difference_as_percent_of_the_mean_size": 16.4, "mean_absolute_difference_in_changes_between_members_as_percent_of_their_mean_size": 25.4}, "LDA against r²SCAN+rVV10": {"on_each_member's_sign": {"agree": 4, "disagree": 0}, "on_each_pair's_order": {"agree": 6, "disagree": 0}, "mean_difference": 1.38, "mean_absolute_difference_as_percent_of_the_mean_size": 20.2, "mean_absolute_difference_in_changes_between_members_as_percent_of_their_mean_size": 32.3}}}, {"quantity": "the wurtzite phase's thickness coupling kt², in %", "methods_and_checks": [{"for": ["AlN", "Al0.75Sc0.25N", "Al0.67Sc0.33N"], "about": "DFT, for one domain at 0 K, from structures that the learned potential PET-MAD proposed. Each functional has its own relaxations. Against measurements, the coupling of stress-free cells in r²SCAN+rVV10 had errors of −4 to +94% (7 values) in AlN and its alloys."}, {"for": ["GaN"], "about": "DFT, for one domain at 0 K, from structures that the learned potential PET-MAD proposed. Each functional has its own relaxations. This quantity wasn't checked against measurements in GaN."}], "members": [{"member": "AlN", "r²SCAN+rVV10": 5.6, "r²SCAN": 5.3, "PBEsol": 6.3, "LDA": 6.7}, {"member": "GaN", "r²SCAN+rVV10": 2.4, "r²SCAN": 2.1, "PBEsol": 2.2, "LDA": 2.5}, {"member": "Al0.75Sc0.25N", "r²SCAN+rVV10": 13.2, "r²SCAN": 12.1, "PBEsol": 15.0, "LDA": 16.4}, {"member": "Al0.67Sc0.33N", "r²SCAN+rVV10": 17.9, "r²SCAN": 16.3, "PBEsol": 20.9, "LDA": 22.9}], "agreement": {"margin": 0.15, "all methods": {"on_each_member's_sign": {"agree": 4, "disagree": 0}, "on_each_pair's_order": {"agree": 6, "disagree": 0}}, "r²SCAN against r²SCAN+rVV10": {"on_each_member's_sign": {"agree": 4, "disagree": 0}, "on_each_pair's_order": {"agree": 6, "disagree": 0}, "mean_difference": -0.825, "mean_absolute_difference_as_percent_of_the_mean_size": 8.4, "mean_absolute_difference_in_changes_between_members_as_percent_of_their_mean_size": 8.7}, "PBEsol against r²SCAN+rVV10": {"on_each_member's_sign": {"agree": 4, "disagree": 0}, "on_each_pair's_order": {"agree": 6, "disagree": 0}, "mean_difference": 1.33, "mean_absolute_difference_as_percent_of_the_mean_size": 14.6, "mean_absolute_difference_in_changes_between_members_as_percent_of_their_mean_size": 19.8}, "LDA against r²SCAN+rVV10": {"on_each_member's_sign": {"agree": 4, "disagree": 0}, "on_each_pair's_order": {"agree": 6, "disagree": 0}, "mean_difference": 2.35, "mean_absolute_difference_as_percent_of_the_mean_size": 24.0, "mean_absolute_difference_in_changes_between_members_as_percent_of_their_mean_size": 31.1}}}, {"quantity": "the wurtzite phase's C33, in GPa", "methods_and_checks": [{"for": ["AlN", "Al0.75Sc0.25N", "Al0.67Sc0.33N"], "about": "DFT, for one domain at 0 K, from structures that the learned potential PET-MAD proposed. Each functional has its own relaxations. Against measurements, the stiffness of stress-free cells in r²SCAN+rVV10 had errors of −16 to +14% (19 values) in AlN and its alloys."}, {"for": ["GaN"], "about": "DFT, for one domain at 0 K, from structures that the learned potential PET-MAD proposed. Each functional has its own relaxations. Against measurements, the stiffness of stress-free cells in r²SCAN+rVV10 had errors of −2 to +5% (5 values) in GaN."}], "members": [{"member": "AlN", "r²SCAN+rVV10": 330.0, "r²SCAN": 329.0, "PBEsol": 305.0, "LDA": 319.0}, {"member": "GaN", "r²SCAN+rVV10": 321.0, "r²SCAN": 318.0, "PBEsol": 304.0, "LDA": 324.0}, {"member": "Al0.75Sc0.25N", "r²SCAN+rVV10": 227.0, "r²SCAN": 228.0, "PBEsol": 206.0, "LDA": 212.0}, {"member": "Al0.67Sc0.33N", "r²SCAN+rVV10": 199.0, "r²SCAN": 201.0, "PBEsol": 177.0, "LDA": 181.0}], "agreement": {"margin": 1.5, "all methods": {"on_each_member's_sign": {"agree": 4, "disagree": 0}, "on_each_pair's_order": {"agree": 5, "disagree": 1}}, "r²SCAN against r²SCAN+rVV10": {"on_each_member's_sign": {"agree": 4, "disagree": 0}, "on_each_pair's_order": {"agree": 6, "disagree": 0}, "mean_difference": -0.25, "mean_absolute_difference_as_percent_of_the_mean_size": 0.6, "mean_absolute_difference_in_changes_between_members_as_percent_of_their_mean_size": 3.5}, "PBEsol against r²SCAN+rVV10": {"on_each_member's_sign": {"agree": 4, "disagree": 0}, "on_each_pair's_order": {"agree": 5, "disagree": 0, "too_close_to_tell": 1}, "mean_difference": -21.2, "mean_absolute_difference_as_percent_of_the_mean_size": 7.9, "mean_absolute_difference_in_changes_between_members_as_percent_of_their_mean_size": 5.1}, "LDA against r²SCAN+rVV10": {"on_each_member's_sign": {"agree": 4, "disagree": 0}, "on_each_pair's_order": {"agree": 5, "disagree": 1}, "mean_difference": -10.2, "mean_absolute_difference_as_percent_of_the_mean_size": 4.4, "mean_absolute_difference_in_changes_between_members_as_percent_of_their_mean_size": 13.8}}}]}